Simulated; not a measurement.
{"formula": "Mg2Fe3Sb", "space_group": "R-3m", "property": "magnetic ground state among collinear orders", "method": {"name": "r²SCAN", "program": "dft", "known_error": "On metals of V to Ni other than oxides and halides in our tests, it told rightly whether a magnet has a net moment or is an antiferromagnet in 82 of 96, made strong magnets' net moments 14% too large on average, and gave moments to 13 of 22 that have no magnetic order. Its competing phases and elements may have used any of our builds. Put on one zero, their energies agreed within 0.13 meV per atom in nine of ten, but about one magnetic run in fifty ended in another state."}, "notes": ["The moments are spins alone, and a site's is that within a sphere whose radius is about 0.4 of its atom's shortest bond.", "The values with spin–orbit coupling rest on a further run, with no atom moved and the spins started along c. All the others leave it out.", "r²SCAN puts the magnetic metals Cr, Fe and Co too low in energy beside many of their compounds, so one that has been made can seem unstable, most of all where that element is among its competing phases.", "Plain r²SCAN's moments in the antiferromagnetic metals that we tested were about right where the measured ones are large, but 1 to 2 μB too high where those are about 2 μB or less. Plain r²SCAN also gives moments, small or large, to many metals that have no magnetic order."], "caution": "Some of these results are doubtful; see the notes after them.", "values": {"magnetic_order": "antiferromagnetic", "kind_of_order_is_decided_in_this_method": true, "net_moment_μB_per_formula_unit": 0.0, "site_moments_μB": {"Mg": [0.03, -0.03], "Fe": [2.69, -2.69]}, "with_spin_orbit": {"sizes_of_spin_moments_μB": {"Fe": 2.69}}, "without_it_on_the_same_k_points": {"sizes_of_spin_moments_μB": {"Fe": 2.69}}, "list_of_orders": [{"order": "the ground state's order (spins opposed in none of the Fe–Fe pairs at 2.57 Å and all at 4.53 Å)", "energy_meV_per_magnetic_atom": -39}, {"order": "parallel spins", "energy_meV_per_magnetic_atom": 0}, {"order": "spins opposed in 1/3 of the Fe–Fe pairs at 2.57 Å and 2/3 at 4.53 Å", "energy_meV_per_magnetic_atom": 45}, {"order": "spins opposed in 1/3 of the Fe–Fe pairs at 2.57 Å and 1/3 at 4.53 Å", "energy_meV_per_magnetic_atom": 80}]}, "structure": {"cell": {"a": 5.152, "c": 12.735}, "sites": [["Mg", "6c", 0, 0, 0.3793], ["Fe", "9d", 0.5, 0, 0.5], ["Sb", "3a", 0, 0, 0]], "relaxed_in": "r²SCAN", "starting_structure": "a guess, made by putting other elements into a structure that a learned potential had relaxed, and scaling its cell"}, "ground_state": {"method": "r²SCAN", "program": "dft", "energy_above_hull_meV_per_atom": 284}, "notes_on_the_results": {"notes": ["By their coarse meshes of k-points, the list's energies can be several meV off.", "Spins are parallel out to 4.46 Å, and opposed in all of the Fe–Fe pairs at 4.50 Å and in none at 5.15 Å. The spins form alternating (001) layers, 4.2 Å apart.", "This is the lowest state found from 14 collinear starts. The list's distances and energies, per Fe, are from rougher runs with fewer k-points, on the structure relaxed from parallel spins. With the two compared states relaxed and with the full k-points, this state lies 36 meV per Fe below parallel spins. The list leaves out further states, from +166 up."]}}